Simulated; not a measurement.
{"formula": "FeAuO3", "space_group": "C2/m", "property": "magnetic ordering temperature, exchange couplings and magnons", "method": {"name": "r²SCAN linear response, with a classical Monte Carlo", "program": "The DFT code and UppASD 6.0.2"}, "notes": ["The spins are turned slightly, with all the electrons free to relax, and the energy is mapped on E = −Σ J e·e over pairs of unit vectors, so a positive J favours parallel spins.", "The magnons are from linear spin-wave theory without anisotropy.", "The response leaves out the U with which the crystal was relaxed.", "The Curie–Weiss temperature is much rougher than an ordering temperature, and can have the wrong sign where couplings compete.", "A coupling's neighbours are the number of such pairs that an atom of its first site has, on average.", "With the same couplings, quantum spins S would have mean-field and Curie–Weiss temperatures (S + 1)/S times as large as these classical ones.", "An element's sites are numbered as they come in the structure.", "The values leave out spin–orbit coupling.", "The remaining notes are on the crystal's structure and ground state.", "In our tests on oxides, the gap in r²SCAN with a U missed measured ones by 0.5 eV on average, and was about as often too wide as too narrow.", "r²SCAN+U can choose the wrong magnetic order, or give one to a crystal that really has none."], "values": {"neel_temperature_K": 97, "mean_field_temperature_K": 207, "curie_weiss_temperature_K": -348, "model_keeps_the_order": true, "magnon_bandwidth_meV": 27, "fastest_magnon_speed_km_per_s": 13, "slowest_magnon_speed_km_per_s": 2.8, "mean_spins_with_what_they_induce_μB": {"Fe": 4.86}, "chief_couplings": [{"pair": "Fe–Fe", "distance_Å": 3.0, "neighbours": 2, "spins": "opposed", "J_meV": -23.4}, {"pair": "Fe–Fe", "distance_Å": 3.54, "neighbours": 1, "spins": "parallel", "J_meV": -1.4}, {"pair": "Fe–Fe", "distance_Å": 4.37, "neighbours": 1, "spins": "opposed", "J_meV": -2.5}, {"pair": "Fe–Fe", "distance_Å": 4.66, "neighbours": 2, "spins": "opposed", "J_meV": -2.8}, {"pair": "Fe–Fe", "distance_Å": 4.68, "neighbours": 2, "spins": "parallel", "J_meV": -2.6}, {"pair": "Fe–Fe", "distance_Å": 6.01, "neighbours": 2, "spins": "parallel", "J_meV": -2.2}, {"pair": "Fe–Fe", "distance_Å": 6.58, "neighbours": 4, "spins": "parallel", "J_meV": -1.8}, {"pair": "Fe–Fe", "distance_Å": 6.74, "neighbours": 4, "spins": "opposed", "J_meV": -3.8}]}, "structure": {"cell": {"a": 10.151, "b": 8.371, "c": 3.003, "beta": 102.91}, "sites": [["Fe", "4i", 0.1778, 0, 0.7024], ["Au", "4g", 0, 0.3161, 0], ["O", "4i", 0.3704, 0, 0.8239], ["O", "8j", 0.1381, 0.1477, 0.1699]], "relaxed_in": "r²SCAN+U (U = 2.5 eV on Fe)", "starting_structure": "a calculated one from the Alexandria database"}, "ground_state": {"method": "r²SCAN+U", "program": "dft", "energy_above_hull_meV_per_atom": 118, "magnetic_order": "antiferromagnetic"}, "notes_on_the_results": {"notes": ["In this calculation it is an insulator, with a gap of 0.48 eV. That is judged on a k-mesh, between whose points so narrow a gap may close. The moment on O1 (0.15 μB) counts as induced, and not as a spin. Induced moments are by Hirshfeld's partitioning.", "All of one atom's couplings add up to: Fe +53.4 meV. In such a sum each counts as positive where it favours this order. The model fades them out between 7 and 14 Å, and each sum is of the faded ones, though the chief couplings are given whole. In the model, parallel spins lie 72 meV per spin above this order, with the structure held.", "In the model this order is stable against every small turn, so no spiral, canting or other order lies lower.", "The response is on a k-mesh of 128 points, with a smearing of 0.05 eV.", "For Cr, Mn, Fe and Ni, r²SCAN's couplings are usually too strong (judging by Alaei et al., arXiv:2504.15764). Classical spins order too low, which partly hides that in the temperature."]}, "run_times": {"this_property": ["r²SCAN single point (20 atoms, 64 k-points, spin-polarised, light settings): 13 s on 16 vCPUs (AMD EPYC).", "r²SCAN single point with exchange couplings (20 atoms, 128 k-points, spin-polarised): 4.2 min on 16 vCPUs (Intel Xeon).", "UppASD, classical Heisenberg Monte Carlo temperature scan with the model's ground state and spin waves (4 spins and 372 couplings per cell, supercells of some thousands of spins): 2.0 min on 2 vCPUs (AMD EPYC).", "Together these used 75 vCPU-minutes."]}}